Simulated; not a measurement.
{"formula": "Zr2Zn", "space_group": "Cmcm", "property": "electric field gradients and quadrupole couplings", "method": {"name": "r²SCAN", "program": "dft", "known_error": "In our tests on 74 crystals, 83 quadrupole couplings of various elements lay typically 10% from the measured ones, and within 25% four times in five, though small ones can be far off."}, "notes": ["The gradients are for atoms at rest. Vzz is the tensor's principal value of largest size. A coupling is the size of eQVzz/h, for the isotope's tabulated quadrupole moment Q (Stone, IAEA, INDC(NDS)-0833, 2021). A site's number counts its element's sites in the structure's order."], "caution": "Some of these results are doubtful; see the notes after them.", "structure": {"cell": {"a": 3.897, "b": 13.925, "c": 4.423}, "sites": [["Zr", "4c", 0, 0.0768, 0.25], ["Zr", "4c", 0, 0.7647, 0.25], ["Zn", "4c", 0, 0.4155, 0.25]], "relaxed_in": "r²SCAN", "starting_structure": "a calculated one from the Alexandria database"}, "values": {"sites": {"Zr1": {"Vzz_1e21_V_per_m2": -2.6, "asymmetry": 0.45, "isotope": "91Zr", "quadrupole_coupling_size_MHz": 11.1, "highest_NQR_line_MHz": 3.2}, "Zr2": {"Vzz_1e21_V_per_m2": -5.33, "asymmetry": 0.98, "isotope": "91Zr", "quadrupole_coupling_size_MHz": 22.7, "highest_NQR_line_MHz": 6.02}, "Zn": {"Vzz_1e21_V_per_m2": -3.0, "asymmetry": 0.48, "Vzz_axis": "along a", "isotope": "67Zn", "quadrupole_coupling_size_MHz": 8.86, "highest_NQR_line_MHz": 2.55}}}, "ground_state": {"method": "r²SCAN", "program": "dft", "energy_above_hull_meV_per_atom": 57, "magnetic_order": "none"}, "notes_on_the_results": {"notes": ["At Zr1 and Zr2, a coarser mesh of k-points may change the gradient by up to a quarter, or by 0.04 × 10²¹ V/m² where it is small.", "Where the asymmetry is near 1, Vzz's sign and axis say little.", "The remaining notes are on the crystal's structure and ground state.", "Another structure of this formula, one from the Materials Project in space group I4/mmm, lies 39 meV per atom below the crystal."]}, "run_times": {"this_property": ["r²SCAN single point with electric field gradients, 2 runs (6 atoms): 9 s (3,234 k-points) and 16 s (1,760 k-points) on 16 vCPUs."]}}